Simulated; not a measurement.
{"formula": "BaSrAs3", "space_group": "Cmmm", "property": "band gap", "method": {"name": "HSE06, without phonons or spin–orbit coupling", "program": "dft", "known_error": "In our tests HSE06 closed several narrow gaps, of up to 0.3 eV, and an optical one of 0.75 eV. A zero can also be false where the real crystal has a lower symmetry."}, "structure": {"cell": {"a": 8.603, "b": 14.51, "c": 4.571}, "sites": [["Ba", "2a", 0, 0, 0], ["Ba", "2b", 0.5, 0, 0], ["Sr", "4e", 0.25, 0.25, 0], ["As", "4j", 0, 0.19, 0.5], ["As", "8q", 0.2485, 0.407, 0.5]], "relaxed_in": "r²SCAN+rVV10", "starting_structure": "a calculated one from the Alexandria database"}, "values": {"band_gap_eV": 0.0}, "ground_state": {"method": "r²SCAN+rVV10", "program": "dft", "energy_above_hull_meV_per_atom": 115, "band_gap_eV": 0.0, "magnetic_order": "none"}, "run_times": {"this_property": ["HSE06 single point with band energies (10 atoms, 60 k-points, bands at 12 k-points): 42 s on 16 vCPUs (Intel Xeon)."]}}